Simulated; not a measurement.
{"material": "amorphous Ti₇₉Zn₂₁ oxide", "family": "optical oxide films and glasses", "design": {"base": "Ti", "second": "Zn", "second_percent": 21, "third": null, "third_percent": 0, "fourth": null, "fourth_percent": 0}, "nominal_atomic_percent": {"O": 64.16, "Ti": 28.32, "Zn": 7.53}, "method": "One cell of this glass, which learned potentials quenched from the melt and DFT then relaxed. One cell's values scatter about the glass's. Springs kept the hot anions from pairing. So fast a quench leaves more disorder than a real glass has, and the composition may really crystallise or unmix. VASP then calculated the cells in r²SCAN+rVV10 at one k-point, without spin. A cell counts as relaxed if no force is over 0.15 eV/Å. A learned potential proposes how the ions follow a strain or a field, and directions in which it slides are pinned. That can leave one cell's modulus a fifth too high. The moduli are Voigt's averages, an upper bound. Neighbours are counted within 1.32 times the cation's usual distance to its three nearest anions, and their means are over the cations. The mean bond length averages each kind of bond's median. The formation energy is from the elements' crystals and molecules, whose runs had their own cutoff and k-meshes, with no correction. The electrons' responses are plain r²SCAN's. The spectrum is of independent electrons on a finer mesh, with the empty bands raised by HSE06's shift. Tauc's line is fitted where α is 30,000 to 200,000 per cm, and no gap is given where it ends well below the cells' lowest transitions. The index is at 633 nm, from ε∞ in a finite field, with that spectrum's dispersion.", "check_against_measurements": {"summary": "Against measurements on dense films and bulk glasses of oxides and oxynitrides, this method's mean error, and its root-mean-square error in a change, were: density 1% low and 5% (45 cases); Young's modulus 18% low and 21% (29 cases); index 1% high and 3% (34 cases); dielectric constant κ 3% low and 37% (76 cases); Tauc gap 13% low and 23% (31 cases, and 1 with no value). Over amorphous materials of all sorts, they were 1% high and 2% for 50 bond lengths, and 1% high and 13% for 53 coordination numbers. No formation energy or thermal conductivity was compared.", "properties": {"density": {"bar": "met", "least_change_taken_as_resolved": "12%"}, "Young's modulus": {"bar": "missed, with an error in a change of 21% (23% among films), against a bar of 11% and 64% for predicting no change", "least_change_taken_as_resolved": "26%"}, "refractive index": {"bar": "missed, with an error in a change of 4.1% among films, against a bar of 3.5% and 19% for predicting no change", "least_change_taken_as_resolved": "7%"}, "dielectric constant κ": {"bar": "missed, with an error in a change of 37% (45% among films), against a bar of 15% and 90% for predicting no change", "least_change_taken_as_resolved": "57%"}, "Tauc gap": {"bar": "missed, with an error in a change of 23%, against a bar of 9% and 39% for predicting no change", "least_change_taken_as_resolved": "26%"}, "mean bond length": {"bar": "missed, with an error in a change of 2.7% among films, against a bar of 2% and 22% for predicting no change", "least_change_taken_as_resolved": "4%"}, "mean coordination number": {"bar": "missed, with an error in a change of 13% (15% among films), against a bar of 10% and 69% for predicting no change", "least_change_taken_as_resolved": "17%"}}}, "atoms_in_the_cell": {"O": 64, "Ti": 28, "Zn": 8}, "density_g_per_cm3": 4.263, "youngs_modulus_gpa": 133.014, "mean_coordination": 5.417, "mean_bond_length_angstrom": 1.96, "formation_energy_ev_per_atom": -3.019, "static_dielectric_constant": 28.403, "refractive_index": 2.37, "tauc_gap_ev": 3.958, "bulk_modulus_gpa": 109.65, "shear_modulus_gpa": 51.245, "electronic_dielectric_constant": 5.284, "hse06_gap_between_levels_at_gamma_ev": 3.926, "failures": [], "structure_from_the_learned_potential": {"cubic_cell_side_angstrom": 10.404, "positions_angstrom": {"O": [[1.683, 9.235, 1.902], [5.814, 6.481, 9.492], [9.821, 6.572, 9.098], [5.84, 9.75, 2.013], [5.726, 0.168, 4.952], [6.219, 3.379, 0.141], [4.182, 8.181, 7.339], [2.959, 1.657, 3.879], [7.765, 8.654, 0.194], [4.281, 4.65, 0.809], [5.734, 5.398, 4.262], [1.888, 6.639, 0.008], [8.879, 3.094, 0.904], [7.031, 4.333, 2.218], [0.147, 8.756, 10.186], [2.698, 3.151, 6.795], [0.151, 4.212, 7.567], [7.69, 8.337, 8.034], [8.696, 5.779, 3.703], [8.513, 0.541, 2.014], [3.938, 8.687, 0.63], [0.397, 0.922, 0.448], [2.155, 8.742, 5.528], [3.869, 9.332, 3.648], [0.818, 6.574, 7.06], [0.908, 6.866, 3.994], [5.744, 6.821, 1.842], [8.392, 5.895, 6.832], [0.989, 0.929, 5.757], [2.219, 9.64, 9.232], [3.868, 0.591, 6.742], [5.439, 2.381, 2.389], [5.146, 2.583, 4.858], [0.979, 3.641, 4.945], [8.821, 0.053, 5.413], [0.318, 9.37, 3.849], [7.694, 8.376, 3.528], [2.831, 5.275, 8.433], [6.413, 7.768, 5.959], [8.0, 5.848, 0.551], [0.347, 1.518, 2.992], [7.802, 2.426, 3.454], [5.489, 9.376, 9.163], [9.418, 2.536, 6.175], [4.446, 1.634, 9.798], [10.053, 6.394, 1.684], [6.583, 0.887, 7.727], [5.208, 3.072, 7.604], [3.196, 7.079, 2.795], [7.34, 4.012, 5.59], [2.314, 2.772, 1.236], [7.836, 3.329, 8.446], [0.016, 9.163, 7.521], [0.699, 4.14, 10.042], [2.8, 4.446, 3.077], [3.857, 0.797, 1.609], [9.425, 7.885, 5.506], [8.952, 0.369, 8.977], [0.243, 3.962, 2.335], [5.538, 5.729, 7.085], [9.481, 8.604, 1.954], [0.95, 1.562, 8.325], [6.765, 0.906, 0.072], [3.125, 5.67, 5.798]], "Ti": [[1.719, 3.041, 3.424], [0.966, 5.439, 8.822], [5.001, 0.021, 0.36], [1.949, 8.444, 0.22], [9.238, 7.356, 0.304], [3.798, 4.489, 7.17], [6.336, 2.438, 8.934], [6.736, 5.962, 5.742], [7.698, 9.341, 1.958], [0.076, 9.787, 5.715], [0.952, 2.5, 6.738], [0.088, 10.386, 2.048], [8.718, 3.946, 7.019], [5.349, 1.473, 6.386], [8.94, 4.908, 2.024], [4.165, 2.739, 0.909], [7.43, 9.912, 9.03], [7.389, 2.347, 1.544], [4.487, 0.954, 3.439], [6.445, 3.609, 4.012], [4.618, 8.18, 2.207], [0.363, 0.026, 9.038], [0.474, 2.83, 0.833], [9.506, 7.422, 3.556], [6.079, 5.465, 0.645], [1.975, 8.409, 3.724], [9.486, 7.43, 7.27], [5.836, 7.514, 8.008]], "Zn": [[1.126, 5.486, 5.364], [3.778, 9.969, 8.299], [7.287, 9.338, 5.186], [4.191, 9.29, 5.613], [2.566, 7.314, 6.859], [3.878, 5.662, 4.033], [9.276, 1.693, 4.427], [2.605, 5.503, 1.409]]}}, "structure_relaxed_by_dft": {"cubic_cell_side_angstrom": 10.399, "positions_angstrom": {"O": [[1.668, 9.224, 1.917], [5.808, 6.487, 9.507], [9.833, 6.59, 9.068], [5.845, 9.746, 2.007], [5.733, 0.168, 4.95], [6.18, 3.387, 0.13], [4.169, 8.185, 7.35], [2.954, 1.693, 3.888], [7.78, 8.667, 0.209], [4.268, 4.686, 0.853], [5.729, 5.398, 4.257], [1.93, 6.689, 10.329], [8.87, 3.052, 0.818], [7.049, 4.334, 2.18], [0.141, 8.785, 10.214], [2.689, 3.126, 6.771], [0.147, 4.222, 7.554], [7.688, 8.331, 8.047], [8.765, 5.752, 3.646], [8.511, 0.478, 2.036], [3.926, 8.727, 0.635], [0.399, 0.896, 0.48], [2.133, 8.721, 5.526], [3.861, 9.338, 3.651], [0.824, 6.561, 7.039], [0.908, 6.85, 3.964], [5.753, 6.85, 1.856], [8.376, 5.899, 6.835], [1.01, 0.9, 5.839], [2.199, 9.682, 9.217], [3.875, 0.592, 6.725], [5.426, 2.433, 2.403], [5.178, 2.586, 4.847], [0.935, 3.617, 4.941], [8.835, 0.046, 5.426], [0.301, 9.335, 3.866], [7.68, 8.355, 3.588], [2.852, 5.268, 8.392], [6.398, 7.759, 5.985], [7.995, 5.883, 0.563], [0.35, 1.444, 3.063], [7.832, 2.448, 3.412], [5.497, 9.377, 9.154], [9.413, 2.505, 6.205], [4.442, 1.625, 9.786], [10.173, 6.271, 1.527], [6.573, 0.894, 7.732], [5.207, 3.073, 7.587], [3.188, 7.084, 2.776], [7.363, 4.024, 5.563], [2.313, 2.765, 1.185], [7.828, 3.351, 8.441], [10.388, 9.148, 7.547], [0.726, 4.197, 10.025], [2.712, 4.462, 3.05], [3.889, 0.828, 1.621], [9.424, 7.874, 5.521], [8.935, 0.393, 8.971], [0.208, 3.851, 2.293], [5.516, 5.721, 7.097], [9.464, 8.488, 1.991], [0.915, 1.653, 8.429], [6.759, 0.924, 0.079], [3.129, 5.648, 5.764]], "Ti": [[1.663, 3.031, 3.417], [1.002, 5.468, 8.78], [5.001, 0.04, 0.365], [1.95, 8.481, 0.21], [9.26, 7.318, 0.31], [3.798, 4.462, 7.122], [6.332, 2.446, 8.914], [6.708, 5.942, 5.766], [7.681, 9.276, 1.997], [0.093, 9.768, 5.737], [0.936, 2.489, 6.787], [0.053, 10.356, 2.091], [8.721, 3.953, 7.014], [5.359, 1.474, 6.381], [8.989, 4.902, 1.983], [4.175, 2.762, 0.909], [7.433, 9.888, 9.063], [7.398, 2.353, 1.505], [4.485, 0.999, 3.465], [6.461, 3.628, 3.967], [4.613, 8.196, 2.209], [0.34, 0.046, 9.052], [0.501, 2.807, 0.723], [9.495, 7.432, 3.641], [6.056, 5.475, 0.66], [1.976, 8.401, 3.71], [9.469, 7.424, 7.305], [5.821, 7.522, 8.021]], "Zn": [[1.127, 5.467, 5.333], [3.777, 9.998, 8.306], [7.284, 9.339, 5.236], [4.177, 9.281, 5.613], [2.581, 7.288, 6.847], [3.871, 5.632, 3.981], [9.251, 1.702, 4.445], [2.534, 5.526, 1.382]]}}, "run_times": ["melt and quench on the learned potential PET-MAD-S 1.6 (with VASP's single points, to correct its pressure), 6 runs (98 to 100 atoms): 6,895 to 12,760 s each on 4 vCPUs (AMD EPYC).", "r²SCAN+rVV10 relaxation in VASP, 6 runs (98 to 100 atoms): 2,086 to 17,630 s each on 16 vCPUs (AMD EPYC, Intel Xeon).", "r²SCAN response to a field in VASP, 4 runs (98 to 100 atoms): 967 to 3,424 s each on 16 vCPUs (AMD EPYC, Intel Xeon).", "r²SCAN+rVV10 force constants in VASP, 4 runs (98 to 100 atoms): 1,879 to 5,749 s each on 16 vCPUs (AMD EPYC, Intel Xeon).", "r²SCAN+rVV10 elastic constants in VASP, with no result: 5,291 s on 16 vCPUs (AMD EPYC).", "HSE06 levels in VASP, 4 runs (98 to 100 atoms): 270 to 951 s each on 16 vCPUs (AMD EPYC).", "r²SCAN optical spectrum in VASP, 4 runs (98 to 100 atoms): 740 to 1,263 s each on 16 vCPUs (AMD EPYC).", "r²SCAN+rVV10 elastic constants in VASP, 4 runs (98 to 100 atoms): 4,262 to 6,607 s each on 16 vCPUs (AMD EPYC)."]}